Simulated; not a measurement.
{"film": "amorphous SiBCN with 8% H", "gas": "HBr", "bond": "Si–C", "reaction": "Si–C + HBr → Si–Br + H–C", "method": "Plane-wave PAW DFT in VASP 6.6.1, at Γ, in fixed periodic cells with one molecule and no spin. The learned potential PET-MAD, with D3(BJ), proposed paths from each bond's roomiest sides, chose the bonds that DFT repeats, and chose the optimiser's steps. r²SCAN+rVV10 converged every minimum and saddle on its own forces at 400 eV, and relaxed down both sides of each saddle. Vibrations, and the energies that an outcome or a doubt quotes, are also at those settings. The other energies are single points at those structures, at 600 eV and with harder PAW datasets for most non-metals, in r²SCAN+rVV10, r²SCAN, rev-vdW-DF2 and PBE0-D3(BJ), of which the last three may prefer other structures. The top and the products were also tried as a triplet and with opposed spins, in r²SCAN+rVV10.", "cells": "The film is modelled by 5 periodic cells, with no surface, which were chosen from 12 for a low energy and a wide gap. Each was built from chosen groups, with no dangling bond, by Wooten, Winer and Weaire's bond switching on our own rough springs, at a chosen 2.3 g/cm³, so its chemistry is assumed, and a deposited film has more defects. The learned potential PET-MAD-S 1.6 then relaxed each, with or without a brief anneal, and kept whichever of 20 or more local disturbances lowered it, and r²SCAN+rVV10 relaxed it to zero stress. Relaxing them broke a few bonds in four of the five, so their gaps and their easiest reactions may be those of defects. This record uses 3 of them, with their atoms relaxed again in VASP.", "atoms_in_a_cell": {"Si": 28, "B": 24, "N": 54, "C": 8, "H": 10}, "check_against_measurements": "These reactions missed our check against the literature, which is thin, and covers only H₂O and H₂ at Si–O, Ge–O, Si–Si and Si–N. With zero-point energies, r²SCAN+rVV10's lowest energies of reaction were 0.5 to 1.6 eV under four measured enthalpies, in silica, a sodium silicate and amorphous silicon, with one sign right. That mean error of 1.1 eV, or 530% of their size, misses both our first mark of 35% and the looser 0.3 eV that replaced it. Looking afterwards, we found each measured value between our lowest and typical ones, so these quickly made cells' most strained bonds are probably weaker than those that such measurements see. Only two of three measured orders were right, as H₂ came out harder to free from silicon than from its nitride. Two barriers met their mark of 25% on average, which says little: H₂'s release from silicon was 36% too high, and SiO₂'s typical barrier for H₂O matched a value that a model only extrapolates from the growth of cracks.", "known_errors": "In 14 such reactions of small molecules, all four functionals put the top too low against CCSD(T), by 0.16 to 0.23 eV on average (12 to 18%). So their agreement doesn't bound the error, and a rate may be 10³ to 10⁴ times too high at 25 °C, though tunnelling would raise the true one. Their energies of reaction were 0.03 to 0.05 eV off (4 to 8%). At 26 bonds in films, none of them a sulphide or selenide, our second DFT code agreed in r²SCAN+rVV10 to about 0.01 eV (1 to 2%). So did a 2×2×2 mesh, but for In₂O₃ and silicon's Si–Si, where it was 0.05 to 0.08 eV higher (3 to 13%). The search can miss the molecule's lowest pose near a bond, which leaves a barrier too low. The rest is by the learned potential. In a cell twice as wide, tops moved by 0.05 eV on average (3%) and products by 0.08 eV (13%), mostly down. The choice of random bonds leaves a typical value unsure by about 0.2 eV (11% of a top, and 27% of an energy of reaction), and a lowest value depends on these cells' few most strained bonds. In eight cases of silicon's compounds with no metal, a search with twice the effort moved no lowest or median top or energy of reaction by over 0.07 eV (7% of their mean size).", "definitions": "The molecule H–Y splits across one of the film's bonds M–X, to give M–Y and X–H. Here M is Si, X is C, and Y is the molecule's Br. Energies over the free gas include the strain of making room in a cell of fixed volume, which a surface would spare, and which can outweigh the bonds' own energies in a dense film or for a large molecule. The molecule reacts alone, inside the film. A second molecule, a surface, a charge or a radical can lower the barrier greatly. Other reactions, as where H goes to an atom that isn't bonded to M, weren't searched, and may be easier or end lower. These products too may lie lower once they have moved further apart. The top is the path's highest saddle, and the barrier counts from the lowest minimum found before it, which is usually the intact molecule near the bond or bound to M. Its way through the film to that minimum isn't included, and may be the slower step. The potential also proposed other forms of the molecule and of the products near the path's two ends, and the ways between those and the path weren't followed. The energy of reaction is that of the products' lowest form found. Where the film relaxed lower once the gas was taken away, energies count from that. Rates are for one bond, by harmonic transition-state theory, with no tunnelling or back reaction. Only the molecule, M, X and X's own H vibrate, none more softly than 60 cm⁻¹. A prefactor goes with the barrier as given, and so holds the zero-point term. The rate at 1 bar is the rate once there times the chance that a molecule is there, in equilibrium with an ideal gas, and free energies have each gas at 1 bar. The film needn't last at these temperatures.", "search": "The cells have 52 such bonds. The potential searched 24 at random, and 21 more whose tops or products were their cell's lowest in a quicker look at the rest. At the random ones it found other bonds reacting too or instead at 11, no path at 6, products that didn't last at 5, the molecule splitting at another bond first at 1 and a saddle at 1. Those counts aren't DFT's.", "summary_eV": {"the lowest top over the free gas": {"r²SCAN+rVV10": 1.04, "r²SCAN": 1.4, "rev-vdW-DF2": 1.13, "PBE0-D3(BJ)": 0.95, "note": "Of the 4 bonds studied, the molecule splits at another bond first at 3."}, "the barrier at the bond with the lowest top": {"r²SCAN+rVV10": 1.6, "r²SCAN": 1.59, "rev-vdW-DF2": 1.68, "PBE0-D3(BJ)": 1.55, "note": "Of the 4 bonds studied, the molecule splits at another bond first at 3."}, "the lowest energy of reaction": {"r²SCAN+rVV10": -2.67, "r²SCAN": -2.3, "rev-vdW-DF2": -2.63, "PBE0-D3(BJ)": -2.86, "note": "M and X stay bonded."}, "a typical top over the free gas": {"note": "Of the 2 typical bonds studied, the molecule splits at another bond first at 2."}, "a typical barrier": {"note": "Of the 2 typical bonds studied, the molecule splits at another bond first at 2."}, "a typical energy of reaction": {"r²SCAN+rVV10": -0.84, "r²SCAN": -0.48, "rev-vdW-DF2": -0.87, "PBE0-D3(BJ)": -1.11, "note": "It's over 2 bonds. The potential found a path of this reaction's own at only 1 of 24 random bonds."}}, "methods_agree_on": {"the sign of the lowest energy of reaction": true, "the sign of a typical energy of reaction": true, "the order of their energies of reaction": false}, "bonds": [{"cell": 1, "atoms_M_and_X": [3, 99], "chosen_for": "being typical", "outcome": "By the potential, the molecule splits at another bond first, so only these products are given, as DFT relaxed them from the potential's.", "over_the_free_gas_and_the_bare_film_eV": {"products": {"r²SCAN+rVV10": -1.63, "r²SCAN": -1.27, "rev-vdW-DF2": -1.65, "PBE0-D3(BJ)": -1.98}}, "r²SCAN+rVV10": {"zero-point_energies_to_add_eV": {"products": 0.17}, "bare_film": {"M's_neighbours_Å": "N 1.71, N 1.76, N 1.77, C 1.96", "X's_neighbours_Å": "B 1.64, Si 1.87, Si 1.96, Si 1.96", "angles_at_X_from_M_degrees": [80, 108, 134], "distances_Å": {"M–X": 1.96}, "Bader_charges": {"M": 2.97, "X": -2.66}, "gap_at_Γ_eV": {"r²SCAN+rVV10": 2.67, "PBE0-D3(BJ)": 4.09}}, "products": {"distances_Å": {"M–X": 3.44, "M–Y": 2.26, "Y–H": 4.99, "X–H": 1.1}, "Bader_charges": {"M": 2.98, "X": -2.04, "Y": -0.68, "H": -0.01}, "Y's_neighbours_Å": "Si 2.26", "other_bonds_changed": {"made": {"Si–C": 1, "B–N": 1}}, "gap_at_Γ_eV": {"r²SCAN+rVV10": 2.29, "PBE0-D3(BJ)": 3.7}}, "atoms_about_M_in_the_products_Å": "Si(M) 0.00 0.00 0.00; N -0.66 0.33 -1.52; N 1.12 -1.28 0.08; N 0.82 1.42 0.75; Br(Y) -1.68 -1.24 0.87; B 1.44 -1.37 1.53; H(H) 1.92 0.82 -1.91; Si 2.30 -1.46 -1.16; N 0.46 -1.32 -3.14; C(X) 2.67 0.06 -2.17; N -0.04 3.03 -1.67; H -3.51 -0.72 1.96; N 3.67 -1.83 -0.25; N 2.12 -2.81 -2.19; Si 1.83 -0.43 -3.79; C 2.52 3.47 -0.73; N -3.88 0.15 2.31; B 4.11 0.71 -2.08; B 3.02 2.89 -2.20; H 1.74 2.34 -3.76; N 2.00 3.14 -3.17; N 1.16 0.97 -4.68; H 4.86 -1.10 -1.94; N 4.25 2.12 -2.49; N 5.22 -0.15 -1.83", "rates": {"25 °C": {"free_energy_of_reaction_eV": -1.0}, "400 °C": {"free_energy_of_reaction_eV": -0.38}, "900 °C": {"free_energy_of_reaction_eV": 0.43}}}}, {"cell": 1, "atoms_M_and_X": [4, 104], "chosen_for": "low products", "outcome": "By the potential, the molecule splits at another bond first, so only these products are given, as DFT relaxed them from the potential's. M and X stay bonded in the products.", "over_the_free_gas_and_the_bare_film_eV": {"products": {"r²SCAN+rVV10": -2.67, "r²SCAN": -2.3, "rev-vdW-DF2": -2.63, "PBE0-D3(BJ)": -2.86}}, "r²SCAN+rVV10": {"zero-point_energies_to_add_eV": {"products": 0.16}, "bare_film": {"M's_neighbours_Å": "N 1.71, N 1.71, C 1.77", "X's_neighbours_Å": "B 1.42, Si 1.77, Si 1.87", "angles_at_X_from_M_degrees": [110, 117], "distances_Å": {"M–X": 1.77}, "Bader_charges": {"M": 2.78, "X": -2.62}, "gap_at_Γ_eV": {"r²SCAN+rVV10": 2.67, "PBE0-D3(BJ)": 4.09}}, "products": {"distances_Å": {"M–X": 1.89, "M–Y": 2.3, "Y–H": 3.54, "X–H": 1.1}, "Bader_charges": {"M": 2.87, "X": -2.06, "Y": -0.7, "H": 0.07}, "Y's_neighbours_Å": "Si 2.30", "other_bonds_changed": {"made": {"B–N": 1}}, "gap_at_Γ_eV": {"r²SCAN+rVV10": 2.53, "PBE0-D3(BJ)": 3.93}}, "atoms_about_M_in_the_products_Å": "Si(M) 0.00 0.00 0.00; N -0.85 -0.26 1.46; N 1.55 0.80 0.13; C(X) 0.07 -1.59 -1.01; Br(Y) -1.17 1.77 -0.89; H(H) -0.84 -1.67 -1.63; B -0.48 0.53 2.63; B 1.24 -1.37 -2.02; Si 2.24 1.06 -1.49; Si -1.84 -1.68 1.65; N 2.62 -0.78 -1.56; Si 0.11 -3.30 -0.02; N -1.14 -3.19 1.15; H -3.41 -0.96 -1.43; N 1.11 -1.40 -3.44; H -0.44 4.30 -2.22", "rates": {"25 °C": {"free_energy_of_reaction_eV": -2.05}, "400 °C": {"free_energy_of_reaction_eV": -1.43}, "900 °C": {"free_energy_of_reaction_eV": -0.61}}}}, {"cell": 2, "atoms_M_and_X": [4, 102], "chosen_for": "a low top", "outcome": "The path has one saddle.", "over_the_free_gas_and_the_bare_film_eV": {"before the top": {"r²SCAN+rVV10": -0.56, "r²SCAN": -0.2, "rev-vdW-DF2": -0.55, "PBE0-D3(BJ)": -0.61}, "top": {"r²SCAN+rVV10": 1.04, "r²SCAN": 1.4, "rev-vdW-DF2": 1.13, "PBE0-D3(BJ)": 0.95}, "products": {"r²SCAN+rVV10": -0.39, "r²SCAN": -0.06, "rev-vdW-DF2": -0.03, "PBE0-D3(BJ)": -0.63}}, "barrier_eV": {"r²SCAN+rVV10": 1.6, "r²SCAN": 1.59, "rev-vdW-DF2": 1.68, "PBE0-D3(BJ)": 1.55}, "r²SCAN+rVV10": {"zero-point_energies_to_add_eV": {"before the top": 0.05, "top": -0.03, "products": 0.15}, "top's_imaginary_wavenumber_with_the_rest_of_the_film_held_per_cm": 376, "bare_film": {"M's_neighbours_Å": "N 1.76, N 1.77, N 1.86, C 1.93", "X's_neighbours_Å": "B 1.57, B 1.71, Si 1.93, Si 2.07", "angles_at_X_from_M_degrees": [95, 112, 129], "distances_Å": {"M–X": 1.93}, "Bader_charges": {"M": 2.89, "X": -2.44}, "gap_at_Γ_eV": {"r²SCAN+rVV10": 2.74, "PBE0-D3(BJ)": 4.3}}, "before the top": {"distances_Å": {"M–X": 1.93, "M–Y": 5.61, "Y–H": 1.46, "X–H": 4.13}, "Bader_charges": {"M": 2.9, "X": -2.44, "Y": -0.22, "H": 0.22}, "Y's_neighbours_Å": "H 1.46", "gap_at_Γ_eV": {"r²SCAN+rVV10": 2.73, "PBE0-D3(BJ)": 4.29}}, "top": {"distances_Å": {"M–X": 1.99, "M–Y": 3.03, "Y–H": 1.64, "X–H": 1.57}, "Bader_charges": {"M": 2.92, "X": -2.3, "Y": -0.42, "H": 0.21}, "gap_at_Γ_eV": {"r²SCAN+rVV10": 2.62, "PBE0-D3(BJ)": 4.17}}, "products": {"distances_Å": {"M–X": 3.0, "M–Y": 2.27, "Y–H": 2.48, "X–H": 1.1}, "Bader_charges": {"M": 2.94, "X": -1.92, "Y": -0.69, "H": -0.04}, "Y's_neighbours_Å": "Si 2.27", "gap_at_Γ_eV": {"r²SCAN+rVV10": 2.74, "PBE0-D3(BJ)": 4.31}}, "atoms_about_M_at_the_top_Å": "Si(M) 0.00 0.00 0.00; N -0.25 0.15 -1.73; N 0.19 -1.70 0.41; N -1.69 0.56 0.47; C(X) 1.90 0.59 0.02; H(H) 1.36 0.36 1.47; B 0.28 -2.35 -0.89; B 0.04 -0.95 -2.57; Si -0.94 1.63 -2.20; Si -2.80 -0.09 -0.78; N -0.95 2.71 -0.81; C 1.23 -1.75 -2.09; Si 2.58 -1.07 -1.10; Br(Y) 0.73 -0.01 2.94; B 2.12 2.20 -0.61; B 3.06 0.49 1.16; N 1.27 2.71 -1.66; N 2.50 -2.30 2.15; N 1.18 3.08 2.30; N 3.35 1.59 2.04; N 4.08 -0.56 1.04; H 2.46 -1.80 3.03; H -0.74 0.62 4.26; N 2.97 3.21 -0.01; B 2.53 2.60 2.71; N -0.77 0.74 5.27", "rates": {"25 °C": {"log10_prefactor_per_s": 13.3, "log10_rate_once_there_per_s": -13.6, "log10_rate_at_1_bar_per_s": -13.6, "its_range_over_the_methods": [-18.2, -12.9], "free_energy_of_reaction_eV": 0.23}, "400 °C": {"log10_prefactor_per_s": 12.7, "log10_rate_once_there_per_s": 0.8, "log10_rate_at_1_bar_per_s": -2.6, "its_range_over_the_methods": [-5.2, -1.9], "free_energy_of_reaction_eV": 0.85}, "900 °C": {"log10_prefactor_per_s": 12.6, "log10_rate_once_there_per_s": 5.7, "log10_rate_at_1_bar_per_s": 0.9, "its_range_over_the_methods": [-0.6, 1.3], "free_energy_of_reaction_eV": 1.65}}}}, {"cell": 2, "atoms_M_and_X": [7, 101], "chosen_for": "a low top and being typical", "outcome": "By DFT, the molecule splits at another bond first, so only these products are given, as DFT relaxed them from the potential's.", "over_the_free_gas_and_the_bare_film_eV": {"products": {"r²SCAN+rVV10": -0.06, "r²SCAN": 0.31, "rev-vdW-DF2": -0.09, "PBE0-D3(BJ)": -0.23}}, "r²SCAN+rVV10": {"zero-point_energies_to_add_eV": {"products": 0.15}, "bare_film": {"M's_neighbours_Å": "N 1.74, N 1.76, C 1.81, C 1.89", "X's_neighbours_Å": "B 1.55, Si 1.83, Si 1.86, Si 1.89", "angles_at_X_from_M_degrees": [81, 103, 115], "distances_Å": {"M–X": 1.89}, "Bader_charges": {"M": 2.94, "X": -2.74}, "gap_at_Γ_eV": {"r²SCAN+rVV10": 2.74, "PBE0-D3(BJ)": 4.3}}, "products": {"distances_Å": {"M–X": 2.98, "M–Y": 2.41, "Y–H": 4.55, "X–H": 1.11}, "Bader_charges": {"M": 2.84, "X": -2.02, "Y": -0.68, "H": -0.06}, "Y's_neighbours_Å": "Si 2.41", "other_bonds_changed": {"made": {"B–N": 1}}, "gap_at_Γ_eV": {"r²SCAN+rVV10": 2.73, "PBE0-D3(BJ)": 4.28}}, "atoms_about_M_in_the_products_Å": "Si(M) 0.00 0.00 0.00; N -0.82 -0.87 -1.25; C -0.33 1.05 1.40; N 0.97 -1.20 0.91; H(H) -1.63 -1.17 1.06; B 2.02 -1.08 -0.10; Br(Y) 0.79 1.68 -1.54; B -1.48 1.89 0.83; N -2.37 1.24 -0.18; Si 0.14 -2.33 -1.50; B -1.15 0.25 2.59; N 1.79 -1.90 -1.26; C(X) -2.20 -0.71 1.88; N 2.98 0.03 -0.16; H -0.65 -2.96 0.59; Si -2.51 -0.89 -1.62; N -0.54 -3.36 -0.35; Si -3.40 0.15 0.88; N -0.45 -1.05 3.56; C -3.77 -1.34 -0.26; Si -1.92 -2.09 3.03; N -1.43 1.21 3.79; N -1.01 -3.38 2.54; H 3.06 3.27 -1.59; N -4.36 1.20 1.88; B -4.05 -2.72 0.56; N -3.47 -2.37 3.88", "rates": {"25 °C": {"free_energy_of_reaction_eV": 0.54}, "400 °C": {"free_energy_of_reaction_eV": 1.13}, "900 °C": {"free_energy_of_reaction_eV": 1.89}}}}], "run_times": ["r²SCAN+rVV10 relaxation of the film alone, in VASP, 3 runs (124 atoms): 231 to 258 s each on 16 vCPUs (AMD EPYC, Intel Xeon).", "a search for the reaction's paths with the learned potential PET-MAD and D3(BJ), 3 runs (126 atoms): 6,848 to 10,262 s each on 8 vCPUs (AMD EPYC, Intel Xeon).", "r²SCAN+rVV10 search for the saddle and its two sides, in VASP, with the learned potential PET-MAD choosing the steps, 2 runs (126 atoms): 2,693 to 7,242 s each on 16 vCPUs (AMD EPYC).", "r²SCAN+rVV10 relaxation of the products, in VASP, with the learned potential PET-MAD choosing the steps, 4 runs (126 atoms): 172 to 227 s each on 16 vCPUs (AMD EPYC, Intel Xeon).", "single points in r²SCAN+rVV10, then rev-vdW-DF2, then r²SCAN, then PBE0-D3(BJ), in VASP, 9 runs (2 to 126 atoms): 338 to 1,357 s each on 16 vCPUs (AMD EPYC, Intel Xeon).", "r²SCAN+rVV10 vibrations of the reacting atoms, by finite differences, in VASP, 10 runs (124 to 126 atoms): 621 to 1,507 s each on 16 vCPUs (AMD EPYC, Intel Xeon).", "r²SCAN+rVV10 single points with no spin, opposed spins and as a triplet, in VASP, 5 runs (126 atoms): 439 to 768 s each on 16 vCPUs (AMD EPYC, Intel Xeon).", "r²SCAN+rVV10 relaxation of the film once the gas is taken out, in VASP, with the learned potential PET-MAD choosing the steps, 4 runs (124 atoms): 184 to 473 s each on 16 vCPUs (AMD EPYC).", "r²SCAN+rVV10 relaxation and vibrations of the free gas, in VASP (2 atoms): 370 s on 16 vCPUs (AMD EPYC)."]}